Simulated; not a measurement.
{"formula": "TaCo2", "space_group": "P6_3/mmc", "property": "surface energy and work function", "of": {"face": "(1 0 -1 1)", "terminations": ["2 Co, with Co at 0.29 Å beneath it as cut", "Ta, with TaCo at 0.64 Å beneath it as cut"]}, "method": {"name": "r²SCAN on a slab", "program": "dft", "known_error": "In our r²SCAN tests on four faces of Fe and Ni, work functions were 0.25 to 1.0 eV too low, and Fe's mean surface energy matched measurement; other magnets' are untested."}, "notes": ["Those differ slightly, which adds to the error of any difference between the runs, and can by itself fail a check.", "The slab was started in the crystal's magnetic order, and no other was tried at the face.", "The surface stress is rough: in our test on one face of a metal, it went from 0.8 to 1.9 N/m with the mesh and the thickness.", "The moments are sizes, for each element's outermost atoms, however deep those lie. Each is within a sphere whose radius is about 0.4 of its atom's shortest bond, so a change in that bond at the face changes the value by that alone.", "The cut breaks 45.1 Ta–Co (2.75 to 2.82 Å), 16.6 Co–Co (2.34 to 2.44 Å) and 7.1 Ta–Ta (2.91 Å) bonds per nm², for the two new faces together.", "The slab's two sides differ, so its energy and stress are their means, and any pair of numbers is in the order of the terminations.", "The slab is bare and stoichiometric. A learned potential (PET-OMat) chose its cut and starting positions, from which r²SCAN relaxed it, with its middle held. A reconstruction may have been missed, and no other thickness was tried.", "The values leave out spin–orbit coupling.", "The remaining notes are on the crystal's structure and ground state.", "r²SCAN puts the magnetic metals Cr, Fe and Co too low in energy beside many of their compounds, so one that has been made can seem unstable, most of all where that element is among its competing phases.", "r²SCAN can give a metal moments that are too large, or that the real one lacks, and can choose the wrong order."], "caution": "The crystal's structure or ground state is in some doubt; see the notes after the results.", "structure": {"cell": {"a": 4.784, "c": 7.766}, "sites": [["Ta", "4f", "1/3", "2/3", 0.0584], ["Co", "2a", 0, 0, 0], ["Co", "6h", 0.8297, 0.6594, 0.25]], "relaxed_in": "r²SCAN", "starting_structure": "a calculated one from the Materials Project", "slab": {"atoms": 36, "thickness_A": 11.0, "surface_cell": {"a": 4.78, "b": 9.12, "gamma": 74.8}}}, "values": {"mean_surface_energy_J_per_m2": 2.92, "work_function_eV": [4.64, 4.25], "mean_tensile_surface_stress_averaged_over_directions_N_per_m": 2.0, "outer_atoms_move_out_from_slab_middle_A": [{"Co": -0.17}, {"Ta": -0.42}], "moment_within_spheres_of_topmost_atoms_μB": [{"Co": 1.71}, {"Co": 1.39}], "their_moment_within_spheres_in_the_crystal_μB": [{"Co": 1.61}, {"Co": 1.61}]}, "ground_state": {"method": "r²SCAN", "program": "dft", "energy_above_hull_meV_per_atom": 38, "magnetic_order": "ferromagnetic", "kind_of_order_is_decided_in_this_method": false}, "notes_on_the_results": {"notes": ["Another cut of this face gives 2.91 J/m², as the mean of its two sides.", "Another cut of this face gives 2.89 J/m².", "The remaining notes are on the crystal's structure and ground state.", "Another structure of this formula, one built by analogy in space group I4/mmm, lies 16 meV per atom below the crystal.", "The magnetic order is undecided, since the lowest states are too close to rank with confidence."]}, "run_times": {"this_property": ["The learned potential PET-OMat, first guess at the structure, which DFT may not use (12 atoms): 8 s on 4 vCPUs (Intel Xeon).", "The learned potential PET-OMat, screening and relaxations of candidate slabs, 3 runs (at most 96 atoms): from 54 s (1 face) to 5.2 min (12 faces) on 16 vCPUs, summing to 8.3 min.", "r²SCAN relaxation in a fixed cell, 5 runs (spin-polarised, cell with vacuum): from 86 s (24 atoms, 64 k-points, 7 steps) to 13 min (72 atoms, 16 k-points, 7 steps) on 16 vCPUs (AMD EPYC), summing to 34 min.", "r²SCAN single point, 8 runs (spin-polarised): from 14 s (12 atoms, 1,296 k-points) to 5.6 min (36 atoms, 72 k-points, cell with vacuum) on 16 vCPUs (AMD EPYC), summing to 18 min.", "r²SCAN single point (72 atoms, 36 k-points, spin-polarised, cell with vacuum): 7.0 min on 32 vCPUs (AMD EPYC).", "r²SCAN single point (72 atoms, 48 k-points, spin-polarised, cell with vacuum): 34 min on 32 vCPUs (AMD EPYC).", "Together these used 38 vCPU-hours.", "These runs were for 5 cuts of its faces together."]}}